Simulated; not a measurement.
{"formula": "Y2Cu4AuGa3", "space_group": "P-4m2", "property": "plasma frequency and Fermi velocity", "method": {"name": "r²SCAN", "program": "The DFT code and BoltzTraP2 26.3.1", "known_error": "In our tests on 28 metals, its plasma frequencies missed the measured ones by 13% in the median and were mostly too high, most of all in the magnets Fe and FeSn, at 1.7 and 2.6 times the measured."}, "notes": ["BoltzTraP2 interpolated the bands from 1956 irreducible k-points. The sums over the Fermi surface are at 300 K, without spin–orbit coupling. The plasma frequency is Drude's, unscreened. All electrons are taken to have one mean free path λ, which isn't calculated. Correlations that make electrons heavier are left out."], "structure": {"cell": {"a": 4.076, "c": 10.333}, "sites": [["Y", "2g", 0, 0.5, 0.2424], ["Cu", "1a", 0, 0, 0], ["Cu", "1b", 0.5, 0.5, 0], ["Cu", "2g", 0, 0.5, 0.6465], ["Au", "1c", 0.5, 0.5, 0.5], ["Ga", "1d", 0, 0, 0.5], ["Ga", "2g", 0, 0.5, 0.8743]], "relaxed_in": "r²SCAN", "starting_structure": "a calculated one from the Alexandria database"}, "values": {"plasma_frequency_eV": 5.31, "rms_fermi_velocity_1e5_m_per_s": 5.9, "resistivity_times_mean_free_path_1e-16_ohm_m2": 10.8, "lowest_plasma_frequency_eV": 3.44, "highest_plasma_frequency_eV": 6.04, "resistivity_times_mean_free_path_along_best_axis_1e-16_ohm_m2": 8.45, "resistivity_times_mean_free_path_along_worst_axis_1e-16_ohm_m2": 24.6}, "ground_state": {"method": "r²SCAN", "program": "dft", "energy_above_hull_meV_per_atom": 82, "magnetic_order": "none"}, "notes_on_the_results": {"notes": ["The plasma frequency is 6.04 eV in the ab plane and 3.44 along c, with a root mean square of 5.31. On their own k-mesh, these sums have 0.53 states per eV and atom at the Fermi level.", "The resistivity times λ is 8.45 × 10⁻¹⁶ Ω m² in the ab plane and 24.6 along c, with a harmonic mean of 10.8."]}, "run_times": {"this_property": ["r²SCAN single point with band energies (10 atoms, 256 k-points, bands at 56 k-points): 30 s on 4 vCPUs (AMD EPYC).", "r²SCAN single point with band energies, 9 runs (10 atoms, 256 k-points): from 14 s (bands at 126 k-points) to 41 s (bands at 978 k-points) on 16 vCPUs (AMD EPYC), summing to 4.5 min.", "BoltzTraP2, band interpolation and Boltzmann transport, 5 runs (10 atoms, 8 bands): from 5 s (56 irreducible k-points) to 29 s (1,956 irreducible k-points) on 4 vCPUs (AMD EPYC), summing to 63 s.", "Together these used 77 vCPU-minutes."]}}